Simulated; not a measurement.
{"formula": "Rb4AuOI", "space_group": "Cmcm", "property": "Bader charges", "method": {"name": "r²SCAN+rVV10, with Bader's analysis of the density", "program": "our DFT code", "known_error": "In our tests on over 100 crystals, our DFT code's and VASP's mean charges of an element differed by 0.01 e in the median, and by about 0.3 e at most, in perchlorates, where our DFT code's match a calculation with all the electrons."}, "notes": ["A Bader charge is not an oxidation state: in a salt it's usually smaller, and in an alloy it also counts how the atoms share the space.", "Our own script averages the atoms' charges, and gives any maximum of the density on a bond between two like atoms of a non-metal or metalloid to those atoms.", "The values leave out spin–orbit coupling."], "caution": "The crystal's structure or ground state is in some doubt; see the notes after the results.", "structure": {"cell": {"a": 7.71, "b": 17.628, "c": 7.702}, "sites": [["Rb", "4c", 0, 0.094, 0.25], ["Rb", "4c", 0, 0.398, 0.25], ["Rb", "8d", 0.25, 0.25, 0], ["Au", "4c", 0, 0.8892, 0.25], ["O", "4c", 0, 0.2462, 0.25], ["I", "4c", 0, 0.6031, 0.25]], "relaxed_in": "r²SCAN+rVV10", "starting_structure": "a calculated one from the Alexandria database"}, "values": {"mean_charges_e": {"Rb": 0.78, "Au": -0.82, "O": -1.49, "I": -0.82}, "mean_basin_volumes_Å3": {"Rb": 29.4, "Au": 55.8, "O": 19.9, "I": 61.1}}, "ground_state": {"method": "r²SCAN+rVV10", "program": "our DFT code", "energy_above_hull_meV_per_atom": 35, "magnetic_order": "none"}, "notes_on_the_results": {"notes": ["The basins leave out 3% of the cell, where the density is under 0.001 electrons per bohr³.", "The remaining notes are on the crystal's structure and ground state.", "In our tests on compounds of Rh, Ir, Pd, Pt or Au with oxygen or a halogen, so narrow a gap in r²SCAN+rVV10 was typically 45 to 65% narrower than HSE06's, which may itself be too wide."]}, "run_times": {"this_property": ["Our DFT code, r²SCAN+rVV10 single point with Bader charges (14 atoms, 90 k-points): 14 s on 16 vCPUs (Intel Xeon)."]}}